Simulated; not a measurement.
{"step": "Mo(C6H6)2* → Mo(cyclo[CCHCHCHCHCH])(C6H6)* + H*", "covered_by": "CH3*, 8 in the cell, or 4.8 a nm²", "abbreviations": {"C6H6": "benzene, C6H6"}, "face": "tetragonal MoSi₂(112)", "about": "Part of a network of reactions for the thermal atomic layer deposition of MoSi2 on itself. The slab was cut from the crystal at rev-vdW-DF2's lattice (a = 3.215, c = 7.867 Å), and is 8.3 Å thick, with its lowest 57% of atoms held and Si outermost. In rev-vdW-DF2 it had the lowest surface energy of 19 endings of 9 low-index faces that aren't polar, each in its smallest cell, at chemical potentials midway between those of the film's equilibria with its two neighbouring solids. In rev-vdW-DF2's tests of this slab with Cl, CO and an adatom, a finer k-mesh than the energies' moved an energy of adsorption by up to 0.02 eV (1.8%), a wider cell (where the site was the same) by 0.03 eV (2.3%), and more held layers by 0.09 eV (7.4%), where the percentages are of those energies' mean size. Its outer atoms shift off their symmetric places, in patterns that lie within 0.02 eV a cell of one another. The film is taken to be this form of the crystal, though it may grow in another, or be amorphous.", "method": "Plane-wave PAW DFT in our DFT code. rev-vdW-DF2 made the structures and vibrations, from starts that learned potentials proposed, and r²SCAN+rVV10, optB88-vdW and RPBE are single points on those structures. optB88-vdW is close kin to rev-vdW-DF2, so their agreement shows little. RPBE has no dispersion, so it binds large fragments too weakly, to the slab and to each other. A star marks what is adsorbed. Energies are electronic, with no zero-point energy unless they say so. PET-MAD ran with D3 dispersion. The slab is Mo32Si80, with its lowest 64 atoms held, in a cell of 1.65 nm² by 27.5 Å, with a dipole correction. Its k-mesh is 2×2 shifted for structures and 2×2 shifted for energies, which are extrapolated from a Gaussian smearing of 0.2 eV. Each energy had a search for lower electronic states. rev-vdW-DF2's also tested for a magnet, and the other methods have spin only where it found one. In a bond or a structure the slab's atoms are marked (s) and the layer's (l), and z is from the slab's highest atom under the layer alone. Atoms count as bonded within 1.22 times the sum of their covalent radii plus 0.1 Å, and hollows of different stacking aren't told apart. Wavenumbers are with the slab held still, so by the reduced mass the stretch of a bond to one of its atoms is too low, by up to about half where that atom is much the lighter. The layer is held still too, so the stretch of a heavy atom's bond to one of its light atoms can be several times too low. The layer's copies are spectators, and whatever the equation names is added to them. Every structure has that same count, which stay whole on the slab but are arranged anew, and its energy is taken against the layer alone, as its own search arranged it, which needn't be the lowest way. What is added can squeeze the spectators into the rest of a small cell, which can cost more than on a wide face at this coverage. Only a metal atom that is added, bare or in a complex, may bond to spectators, and not if one of its ligands is their like. Any other bond to one counts as another species, and so as another step. Whether such a layer would form, or last at a process's temperature, isn't tested here. Each reactant and product is at its lowest found, in a cell of its own with the whole layer. But Mo(C6H6)2* was sought by landing the free molecule, so a lower form may lie behind a barrier. A path may pass through such a form, and the values still count from the given one.", "the_layer_alone_in_rev-vdW-DF2": {"copies_by_their_bonds": {"C to 1 Si": 8}}, "search": "The learned potential PET-MAD began 18 scans and 40 guesses with the bonds half made, tried tops in 64 further arrangements of the spectators, and refined the lowest. DFT tried 3 of its lowest paths, and a lower one may exist. Moves between sites, of the spectators too, are taken to be faster than the step.", "known_errors": ["Against 15 barriers of small molecules on Ru, Rh, Ir and NiAl, derived from measurements (three are those of functionals that match molecular beams, one of them RPBE), the mean absolute error was 0.41 eV (46% of the mean size) in rev-vdW-DF2, 0.50 (55%) in r²SCAN+rVV10, 0.35 (39%) in optB88-vdW and 0.16 (18%) in RPBE. On average rev-vdW-DF2 put the 7 from the gas 0.56 eV (77%) too low, the 5 splittings on the surface 0.29 eV (31%) too low and the 3 recombinations 0.28 eV (22%) too high. In rev-vdW-DF2, 29 differences between them of over 0.2 eV (0.87 on average) were 58% off, and 86% had the right sign. So rev-vdW-DF2 missed our pass mark (0.2 eV and 25%, with differences under 50% off and 85% right in sign). RPBE met it. Trends between faces are barely tested. No measured case had a halogen, a precursor or a large ligand, or was on Mo or a silicide.", "In all 26 whole reactions that were checked against tabulated enthalpies (of metal halides, carbonyls and RuO₄), all four methods put the way from the gaseous precursor to the film too far uphill, by a mean 1.6 to 1.9 eV a molecule (47% to 57% of the mean size). Their spread doesn't show this error, and how it's shared among the steps is unknown.", "That check is of clean faces. Among spectators only two values were checked, water's binding among O on Ru and CO's barrier to burning among O on Rh (with 0.44 of a layer, against the measured 0.5), and the mean absolute error was 0.18 eV (20% of the mean size) in rev-vdW-DF2, 0.33 (37%) in r²SCAN+rVV10, 0.18 (21%) in optB88-vdW and 0.27 (30%) in RPBE. These are too few for a pass.", "A lower arrangement may exist. A fragment that is no step's reactant has seldom had such a start.", "Of 161 random states and tops on covered faces, a search twice as long from another seed found one lower by over 0.1 eV for 29 (18%), by 1.12 eV at most, and only a higher one for 25. It found one for 1 of the 2 that had none.", "In 14 random cases with no spin in the narrower cells, VASP's r²SCAN+rVV10 gave the saddles' heights over their two ends within 0.008 eV of this program's on average (1.0% of their mean size), and 0.04 eV at worst."], "outcome": "The top is a saddle that was converged on DFT's forces, with a negative curvature along its mode. DFT relaxations from its two sides gave the structures before and after it. Those could stop at 0.05 eV/Å, so either may be a shelf and no true minimum. It's the highest point of a path of several stages, not all of which DFT followed.", "top_above_the_reactants_eV": {"covered": {"r²SCAN+rVV10": 1.44, "RPBE": 2.55}}, "top_above_the_free_molecule_eV": {"covered": {"r²SCAN+rVV10": 0.79, "optB88-vdW": 0.71, "RPBE": 2.7, "signs": "agree"}}, "rates": {"about": "By transition-state theory, at kT/h over the highest in free energy of the top and the two sides, with no tunnelling, diffusion or count of equivalent paths. Where two fragments meet, a constant is per site, and is to be multiplied by both coverages. The adsorbate's atoms vibrate harmonically on a rigid slab, with imaginary modes and those under 50 cm⁻¹ raised to that, which understates the entropy of what is loosely bound. They leave out the layer's own vibrations and the entropy of its arrangements. The products apart have no energy here, so no rise to them is counted.", "°C": [200, 300, 400], "forward": {"rev-vdW-DF2_zero_point_change_to_the_top_eV": -0.12, "rev-vdW-DF2_prefactor_over_the_top_at_300_°C_per_s": "1.2e+12", "log10_rate_constant_per_s": {"rev-vdW-DF2": [-2.1, 0.4, 2.1], "r²SCAN+rVV10": [-2.0, 0.5, 2.2], "optB88-vdW": [-2.1, 0.4, 2.1], "RPBE": [-13.8, -9.3, -6.1], "range": [11.8, 9.8, 8.3], "range_without_RPBE": [0.1, 0.1, 0.1]}}, "from_the_gas": {"about": "Of an ideal gas that is trapped at every collision, and then either leaves or takes this step, on 15 sites a nm². It assumes a free way to where the path begins, which may be a ready hole in the layer, so the real chance may be orders of magnitude lower.", "collisions_per_site_and_s_at_10_Pa": [5100.0, 4600.0, 4300.0], "log10_chance_per_collision_if_the_way_in_is_free": {"rev-vdW-DF2": [-13.7, -12.0, -10.7], "r²SCAN+rVV10": [-12.7, -11.1, -10.0], "optB88-vdW": [-11.8, -10.4, -9.4], "RPBE": [-33.0, -28.0, -24.4], "range": [21.2, 17.6, 15.0], "range_without_RPBE": [1.9, 1.6, 1.3]}}}, "in_rev-vdW-DF2": {"apart": {"Mo(C6H6)2*": "it lies clear of the slab"}, "along_the_path": {"before": {"eV_against_the_top_on_the_structures_mesh": -0.64, "parting_C20–H21_Å": 1.09, "bonded": "it lies clear of the slab"}, "top": {"eV_against_the_top_on_the_structures_mesh": 0.0, "parting_C20–H21_Å": 1.42, "bonded": "C to 1 Si"}, "after": {"eV_against_the_top_on_the_structures_mesh": -0.21, "parting_C20–H21_Å": 2.23, "bonded": "C to 1 Si"}}, "at_the_top": {"bonds_to_the_slab_Å": {"C20–Si(s)": [1.99]}, "own_bonds_Å": {"Mo1–C2": 2.29, "Mo1–C4": 2.29, "C2–C4": 1.42, "Mo1–C6": 2.33, "C4–C6": 1.42, "Mo1–C8": 2.3, "C6–C8": 1.41, "Mo1–C10": 2.26, "C8–C10": 1.43, "Mo1–C12": 2.31, "C2–C12": 1.42, "C10–C12": 1.42, "Mo1–C14": 2.28, "Mo1–C16": 2.3, "C14–C16": 1.42, "Mo1–C18": 2.29, "C16–C18": 1.41, "Mo1–C20": 2.3, "C18–C20": 1.46, "Mo1–H21": 1.83, "Mo1–C22": 2.31, "Mo1–C24": 2.31, "C14–C24": 1.42, "C22–C24": 1.41}, "bader_charge_e": -0.0, "bader_charges_e": {"Mo1": 1.1, "C2": -0.1, "C4": -0.11, "C6": -0.09, "C8": -0.1, "C10": -0.12, "C12": -0.11, "C14": -0.12, "C16": -0.09, "C18": -0.12, "C20": -0.56, "C22": -0.1, "C24": -0.1}, "work_function_eV": {"the_layer_alone": 4.2, "with_it": 2.85}, "wavenumbers_cm-1": "507i 32 43 60 70 72 116 123 183 203 293 325 348 352 361 396 397 421 444 539 581 605 611 613 620 671 773 781 791 832 853 857 875 881 912 922 925 939 950 964 984 988 991 995 1004 1029 1113 1122 1130 1137 1141 1238 1315 1327 1369 1396 1405 1414 1429 1442 1461 1475 1487 1607 3070 3076 3082 3087 3091 3098 3098 3101 3108 3111 3111", "to_the_nearest_spectators_Å": ["H23–H(l) 2.04", "H5–H(l) 2.18", "H9–H(l) 2.22"], "structure_Å": "Mo1 0.00 0.00 4.02; C2 -1.56 0.22 5.68; H3 -2.22 -0.54 6.10; C4 -1.98 1.01 4.57; H5 -2.96 0.84 4.12; C6 -1.13 2.04 4.09; H7 -1.44 2.62 3.21; C8 0.18 2.22 4.59; H9 0.84 2.98 4.18; C10 0.62 1.41 5.68; H11 1.61 1.54 6.10; C12 -0.29 0.47 6.26; H13 0.06 -0.17 7.07; C14 1.33 -1.82 4.37; H15 1.71 -2.18 5.32; C16 2.08 -0.89 3.61; H17 3.05 -0.54 3.97; C18 1.57 -0.39 2.40; H19 2.12 0.38 1.84; C20 0.27 -0.79 1.88; H21 -0.47 0.36 2.29; C22 -0.42 -1.81 2.65; H23 -1.40 -2.14 2.29; C24 0.09 -2.30 3.86; H25 -0.49 -3.04 4.43; Si(s) -0.11 -0.62 -0.07; H(l) -2.72 -3.69 2.47; H(l) -3.47 2.00 2.35; H(l) 2.08 2.87 2.34"}}, "notes": ["On the clean face's lowest proposed path DFT found no saddle, as it only falls towards the products, so there is no top to compare.", "In RPBE the reactant lies above the free molecule at this structure, so barriers and rates from that state mean little there."], "doubts": ["Some of these results are doubtful; see the notes after them."], "notes_on_the_results": {"doubts": ["Past the top the piece that leaves is bonded to the complex's own metal atom, and not yet to the slab. DFT didn't follow the rest of the way, so the barrier may be too low."]}, "run_times": ["a search for a fragment's layers with the learned potential PET-MAD (208 atoms): 7,774 s on 16 vCPUs (AMD EPYC).", "anneals by molecular dynamics, and relaxations with a learned potential, and not DFT (144 atoms): 62 s on one shared H100.", "relaxations with a learned potential, and not DFT (144 atoms): 2 s on one shared H100.", "rev-vdW-DF2 relaxation of a slab in our DFT code, 2 runs (144 atoms): 224 to 299 s each on 16 vCPUs (Intel Xeon).", "rev-vdW-DF2 single point on a slab in our DFT code, with a search for lower electronic states, 4 runs (144 to 169 atoms): 41 to 392 s each on 16 vCPUs (AMD EPYC, Intel Xeon).", "a search for a fragment's poses with the learned potential PET-MAD (137 atoms): 1,403 s on 16 vCPUs (AMD EPYC).", "a search for a step's saddles with the learned potential PET-MAD, 2 runs (137 to 169 atoms): 2,253 to 3,049 s each on 16 vCPUs (AMD EPYC).", "a search for a fragment's poses among spectators with the learned potential PET-MAD (169 atoms): 742 s on 16 vCPUs (AMD EPYC).", "rev-vdW-DF2 search for a saddle and its ends in our DFT code, with the learned potential PET-MAD choosing the steps (169 atoms): 6,512 s on 16 vCPUs (Intel Xeon).", "r²SCAN+rVV10 single point on a slab in our DFT code, with a search for lower electronic states, 2 runs (144 to 169 atoms): 103 to 128 s each on 16 vCPUs (AMD EPYC).", "optB88-vdW single point on a slab in our DFT code, with a search for lower electronic states, 2 runs (144 to 169 atoms): 44 to 69 s each on 16 vCPUs (AMD EPYC).", "RPBE single point on a slab in our DFT code, with a search for lower electronic states, 2 runs (144 to 169 atoms): 26 to 45 s each on 16 vCPUs (AMD EPYC).", "rev-vdW-DF2 force constants of an adsorbate by finite differences in our DFT code, 5 runs (169 atoms): 651 to 1,184 s each on 16 vCPUs (AMD EPYC, Intel Xeon)."]}